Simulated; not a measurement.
{"formula": "CsK2VCl6", "space_group": "R3", "property": "magnetic ground state among collinear orders", "method": {"name": "r²SCAN+U+rVV10 (U = 1 eV on V)", "program": "dft", "known_error": "On oxides and halides with a U in our tests, it told rightly whether a magnet has a net moment or is an antiferromagnet in 158 of 184, missed measured ordered moments by 0.3 μB on average, and gave an order to 10 of 11 that really have none. Its competing phases and elements may have used any of our builds. Put on one zero, their energies agreed within 0.13 meV per atom in nine of ten, but about one magnetic run in fifty ended in another state."}, "notes": ["The moments are spins alone, and a site's is that within a sphere whose radius is about 0.4 of its atom's shortest bond.", "In our tests on five chlorides and bromides, the gap in r²SCAN with a U was up to 1.5 eV too narrow."], "caution": "Some of these results are doubtful; see the notes after them.", "values": {"magnetic_order": "ferromagnetic", "kind_of_order_is_decided_in_this_method": false, "net_moment_μB_per_formula_unit": 2.0, "magnetisation_T": 0.073, "site_moments_μB": {"V": 1.77}, "list_of_orders": [{"order": "parallel spins", "energy_meV_per_magnetic_atom": 0}, {"order": "spins opposed in 2/3 of the V–V pairs at 7.58 Å and 1/3 at 7.78 Å", "energy_meV_per_magnetic_atom": 0.1}, {"order": "spins opposed in 2/3 of the V–V pairs at 7.58 Å and 2/3 at 7.78 Å", "energy_meV_per_magnetic_atom": 0.1}, {"order": "spins opposed in none of the V–V pairs at 7.58 Å and all at 7.78 Å", "energy_meV_per_magnetic_atom": 0.1}]}, "structure": {"cell": {"a": 7.577, "c": 19.293}, "sites": [["Cs", "3a", 0, 0, 0], ["K", "3a", 0, 0, 0.2018], ["K", "3a", 0, 0, 0.7183], ["V", "3a", 0, 0, 0.5116], ["Cl", "9b", -0.0013, 0.7452, 0.5865], ["Cl", "9b", 0.076, 0.3938, 0.1098]], "relaxed_in": "r²SCAN+U+rVV10 (U = 1 eV on V)", "starting_structure": "a calculated one from the Alexandria database"}, "ground_state": {"method": "r²SCAN+U+rVV10", "program": "dft", "energy_above_hull_meV_per_atom": 84}, "notes_on_the_results": {"notes": ["By their coarse meshes of k-points, the list's energies can be several meV off.", "The magnetic order is undecided, since the lowest states are too close to rank with confidence. One of them has opposed spins and no net moment, and the values are for another. The spins lie 7.6 Å or more apart and hardly couple, so they would be paramagnetic at all but the lowest temperatures.", "This is the lowest state found from five collinear starts. The list's distances and energies, per V, are from rougher runs with fewer k-points, on the structure relaxed from parallel spins. With the full k-points, and relaxed only where that promised a gain, the best other state lies 0.1 meV per V higher. The gap depends on the order: in r²SCAN+U+rVV10 and on the same k-points, another state, with opposed spins and no net moment, has a gap that is 0.05 eV wider. The list leaves out the state without moments, which lies at +2003.", "The electrons with a U may settle in several states, and this is the lowest that a search found in this cell."]}}